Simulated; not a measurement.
{"formula": "CrMn6Ge6", "space_group": "P6/mmm", "property": "Bader charges", "method": {"name": "r²SCAN, with Bader's analysis of the density", "program": "our DFT code", "known_error": "In our tests on over 100 crystals, our DFT code's and VASP's mean charges of an element differed by 0.01 e in the median, and by about 0.3 e at most, in perchlorates, where our DFT code's match a calculation with all the electrons."}, "notes": ["Sites are numbered by element in the order of the structure's list, and are given only where an element's atoms differ by 0.05 e or more.", "A Bader charge is not an oxidation state: in a salt it's usually smaller, and in an alloy it also counts how the atoms share the space.", "Our own script averages the atoms' charges, and gives any maximum of the density on a bond between two like atoms of a non-metal or metalloid to those atoms.", "Electrons between the atoms, as in an electride, count as an atom's unless the density has a maximum there.", "The remaining notes are on the crystal's structure and ground state.", "r²SCAN puts the magnetic metals Cr, Fe and Co too low in energy beside many of their compounds, so one that has been made can seem unstable, most of all where that element is among its competing phases.", "r²SCAN can give a metal moments that are too large, or that the real one lacks, and can choose the wrong order."], "values": {"mean_charges_e": {"Cr": 0.85, "Mn": 0.3, "Ge": -0.44}, "charges_of_unlike_sites_e": {"Ge1": -0.64, "Ge2": -0.23, "Ge3": -0.45}, "mean_basin_volumes_Å3": {"Cr": 12.7, "Mn": 11.3, "Ge": 17.1}}, "structure": {"cell": {"a": 5.096, "c": 8.136}, "sites": [["Cr", "1a", 0, 0, 0], ["Mn", "6i", 0.5, 0, 0.2501], ["Ge", "2c", "1/3", "2/3", 0], ["Ge", "2d", "1/3", "2/3", 0.5], ["Ge", "2e", 0, 0, 0.3283]], "relaxed_in": "r²SCAN", "starting_structure": "a calculated one, made by putting other elements into a structure from the Materials Project or the Crystallography Open Database and relaxing it with the learned potential PET-OMat"}, "ground_state": {"method": "r²SCAN", "program": "our DFT code", "energy_above_hull_meV_per_atom": 56, "magnetic_order": "ferrimagnetic"}, "run_times": {"this_property": ["Our DFT code, r²SCAN single point with Bader charges (13 atoms, 600 k-points, spin-polarised): 29 s on 16 vCPUs (AMD EPYC)."]}}